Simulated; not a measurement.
{"formula": "MnSn2S3", "space_group": "Pnma", "property": "orbital make-up of the electronic states", "method": {"name": "r²SCAN+rVV10, with Löwdin's projections of the states", "program": "our DFT code", "known_error": "In our tests on 61 crystals, our DFT code and VASP agreed within 0.05 eV on a centre and 1 point on a share nine times in ten, but another choice of orbitals often changes a share by 10 to 60% of itself, and typically moves a centre by 0.1 eV, or by 0.3 for an early metal's d and 0.7 for a metal's p."}, "notes": ["Our DFT code projects the states on free atoms' orbitals, made orthogonal by Löwdin's method, and our own script averages over energy, so counts and shares are approximate.", "A shell's centre is the mean energy of the middle 80% of its filled states, over all its element's atoms, and its marks are the means around their 10% and 90% points. Its count includes its share of the bonds, so a formally empty shell has one too.", "Energies are from the valence-band top, and states are counted down to −12 eV, or −17 for Sn 5s, Sn 5p and S 3p. A shell may have gaps between its marks, so its centre is a mean and needn't be a level. Weight in a distant band can pull a mark far out, and the centre too.", "The shares of the highest filled and the lowest empty state are means over any states that are degenerate with them. Those within 0.3 eV can differ, since a flatter band nearby can outweigh that state.", "The rest of the states lies in shells that aren't named, such as most elements' outer s, or in no orbital, as between the atoms. Most metals' empty p shells aren't projected on, so their neighbours' counts and shares take in part of that weight.", "These states are calculated without spin–orbit coupling, which would split Sn 5p.", "The remaining notes are on the crystal's structure and ground state.", "Without a U, the gap in r²SCAN+rVV10 of a compound with moments on an open d shell can be several times too narrow.", "r²SCAN+rVV10 can choose the wrong magnetic order, or give one to a crystal that really has none."], "structure": {"cell": {"a": 8.435, "b": 4.016, "c": 17.006}, "sites": [["Mn", "4c", 0.1282, 0.25, 0.1301], ["Sn", "4c", 0.0689, 0.25, 0.7364], ["Sn", "4c", 0.1949, 0.25, 0.456], ["S", "4c", 0.02, 0.25, 0.8903], ["S", "4c", 0.1462, 0.25, 0.2716], ["S", "4c", 0.3704, 0.25, 0.0579]], "relaxed_in": "r²SCAN+rVV10", "starting_structure": "a calculated one from the Alexandria database"}, "values": {"filled_shells": {"Mn 3d": {"electrons_per_atom": 5.3, "centre_eV": -3.16, "lower_mark_eV": -4.7, "upper_mark_eV": -1.4}, "Sn 5s": {"electrons_per_atom": 1.9, "centre_eV": -5.99, "lower_mark_eV": -9.4, "upper_mark_eV": -1.2}, "Sn 5p": {"electrons_per_atom": 1.7, "centre_eV": null, "lower_mark_eV": null, "upper_mark_eV": -1.5}, "S 3p": {"electrons_per_atom": 4.8, "centre_eV": -3.54, "lower_mark_eV": -6.3, "upper_mark_eV": -1.3}}, "shares_within_0.3_eV_of_the_valence_band_top_percent": {"S 3p": 52, "Sn 5s": 27, "Sn 5p": 12, "Mn 3d": 6, "the rest": 3}, "shares_within_0.3_eV_of_the_conduction_band_bottom_percent": {"Sn 5p": 63, "Mn 3d": 10, "S 3p": 9, "Sn 5s": 1, "the rest": 16}, "shares_of_the_highest_filled_state_percent": {"S 3p": 54, "Sn 5s": 29, "Sn 5p": 9, "Mn 3d": 7, "the rest": 2}, "shares_of_the_lowest_empty_state_percent": {"Sn 5p": 68, "S 3p": 7, "Mn 3d": 5, "Sn 5s": 1, "the rest": 20}}, "ground_state": {"method": "r²SCAN+rVV10", "program": "our DFT code", "energy_above_hull_meV_per_atom": 105, "magnetic_order": "antiferromagnetic"}, "notes_on_the_results": {"notes": ["Part of Sn 5p lies far down, among the s bands, which pull its lower mark down to −13.5 eV, and can pull its centre too, which comes out at −4.85 eV, so neither is given as a value."]}, "run_times": {"this_property": ["Our DFT code, r²SCAN+rVV10 single point with density of states (48 atoms, 48 k-points, 196-point k-mesh for the density of states, spin-polarised): 7.3 min on 16 vCPUs (AMD EPYC)."]}}